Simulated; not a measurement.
{"defect": "Si in place of Hf", "place": "0.3 Å into the amorphous HfO₂ from interface 2, amorphous HfO₂ over amorphous SiO₂", "stack": "amorphous HfO₂ on amorphous SiO₂", "series": ["an impurity on one Hf site of amorphous HfO₂ (at atom Hf21) in a stack of amorphous HfO₂ on amorphous SiO₂, by its element"], "model": "The clean cell has 225 atoms and is 11.0 × 11.0 Å in the plane. It repeats 12 Å of amorphous HfO₂ and 12 Å of amorphous SiO₂, with no vacuum. The periodic stack has 12 Å of amorphous HfO₂ and 12 Å of amorphous SiO₂, with two abrupt interfaces and no hydrogen. Both glasses were melted and quenched together, with walls to keep their cations from mixing, on the learned potential NEP89, and then annealed on the learned potential PET-MAD, while a restraint kept the layers from polarising along the normal. This one was chosen from 12 that r²SCAN relaxed, by their energies, gaps, built-in fields and odd coordinations. r²SCAN aged it by keeping whichever of 441 local disturbances lowered it, and relaxed its atoms and its period at a fixed area. It is one model of many possible local structures.", "method": "Plane-wave PAW DFT in our DFT code, with waves that fade out about a cutoff of 510 eV and end at 561, the one k-point (¼, ¼, ¼) and 0.01 eV of Gaussian smearing. The meta-GGA r²SCAN and the screened hybrid HSE06 each relaxed all the atoms, at a fixed lattice. The learned potential PET-MAD, which knows no charge, relaxed 88 starts near this site and proposed 19 forms. Rough neutral single points, and then the relaxed states' orbitals, suggested which charges could be stable with the Fermi level between about -0.5 and 7.0 eV on HSE06's scale below. No charge past ±4 was tried, nor past ±2 in a cell that differs from the clean one only by an O atom or an added H. r²SCAN relaxed the likeliest forms, and some that were built by rule, with the charge +2, +1, 0, −1 or −2. In each charge that it held, it also relaxed any new form among the lowest two that another learned potential found from those forms and 32 or more distortions. That search had two rounds, whose starts and forms are counted together, repeats included. The second had more and other distortions, and handed up to twice as many forms to r²SCAN. HSE06 relaxed the lowest of them and further starts, with the charge +2, +1, 0, −1 or −2. Each charge's lowest state was then solved again, in every functional, with a free spin and a search for lower electronic states. A charge counts only if it stays at the defect. Its periodic images are removed by this study's own solution of Komsa and Pasquarello's model, with a Gaussian charge and a fitted dipole between layers of calculated permittivity, lined up at the far atoms. As a check, HSE06 relaxed each state again in a cell of twice the area, without that search. A layer's band edges are calculated apart, in the same functional on a k-mesh, and lined up by the potential at its inner atoms. They are the bulk material's, and lack a thin layer's confinement, though a monolayer's are those of the lone sheet. A crystal's have r²SCAN's shift from spin–orbit coupling, which nothing else has, and a glass's lie in the tails of its bands. No energy has vibrations or temperature.", "known_errors": "Against 10 measured levels of dangling bonds at Si and SiC under SiO₂, HSE06 was 0.58 eV off on average (28% of the gap). That failed our check, as it did no better between like cases than predicting no change. On Si its +1/0 levels were on average 0.31 eV too low (28%), and its 0/−1 levels 0.13 eV too high (12%). On SiC those of a C adatom over a second-layer C, which may not be the measured centre, were 2.01 eV too high (62%). Against 46 measured levels of main-group defects in bulk crystals, placed in the middle of such stacks' channels, HSE06 gave a value for 43, and was 0.13 eV off on average (7% of the gap). That missed our marks, but beat predicting no change between like cases. Against 24 measured levels of transition metals placed likewise, HSE06 was 0.18 eV off on average (13% of the gap). That passed our check. Against 9 measured levels in insulators, which are less surely assigned, HSE06 gave a value for 7, and was 0.54 eV off on average (8% of the insulator's calculated gap), mostly too low. That missed our marks, but beat predicting no change between like cases. Against 36 measured valence offsets at insulators, HSE06 was 0.73 eV off on average (36% of their size), mostly too low. That missed our marks, but beat predicting no change between like cases. HSE06's isotropic hyperfine couplings were a median of 22% from 9 measured ones. That missed our marks, but beat predicting no change between like cases. This stack's HSE06 barrier for holes from amorphous HfO₂ into amorphous SiO₂, as a mean over its interfaces, is 0.37 eV (36%) under the median of 2 laboratories' measurements. A 4×4 k-mesh moved r²SCAN's formation energies of seven defects by up to 0.03 eV (about 1%) in a stack on Si that is 12 Å wide, and a Si vacancy's by 0.18 eV (about 5%) in one of 11 Å. The search for forms had one round unless the method says two, and it can miss a lower one, above all in a glass. After one round, a harder search put some charge over 0.1 eV lower in r²SCAN in 18 of 70 random defects, by 0.55 eV on average (19% of those formation energies) and up to 1.3. After two, a third round did so in 8 of 50 others, by 0.47 eV on average (23% of those formation energies) and up to 1.0. A state with fewer than two unpaired electrons had our DFT code's light search for lower electronic states, and its standard one lowered none of 180 such states. In 139 defects, VASP's r²SCAN levels on the same structures differed by 0.02 eV on average (0.8% of the first layer's HSE06 gap).", "notes": ["In HSE06's charge +2 the stack's own anions have bonded to each other (O102–O115), which takes two holes. A level that makes such a bond may be the stack's own, and the search reaches it beside only some defects.", "In HSE06's charge +2, +1, 0 and −1 the atoms that have moved or rebonded reach nearly or right across the cell, so that form may need its own periodic images. ", "A level within about 1 eV of an edge of amorphous HfO₂ may be that of a carrier which the glass traps by itself, beside the defect."], "conventions": "Edges, levels and orbitals count from each functional's own valence edge of amorphous HfO₂, where that layer comes nearest to the defect. A formation energy has the Fermi level there, and exchanges atoms with Si and hcp Hf. A solid element has its r²SCAN structure, a dense k-mesh, and no spin unless it's Cr, Mn, Fe, Co or Ni. A hybrid's energy for a metal is a doubtful zero, as the program often warned there of an unstable state, and its search lowered Co and Ni by 0.1 to 0.3 eV an atom. Atoms keep their numbers in the clean stack. The near atoms' places count from the defect's centre, with z across the layers. Each is at its periodic image nearest that, so a bond may cross the cell's edge. An IAO charge is an atom's charge in our DFT code's intrinsic atomic orbitals. A distortion includes any shift of whole layers against each other, which so small a cell can exaggerate.", "the_site_in_the_clean_stack_in_HSE06": {"atoms": [{"atom": "Hf21", "bonds_angstrom": ["O 2.034", "O 2.037", "O 2.109", "O 2.109", "O 2.209", "O 2.269", "O 2.329"], "iao_charge": 1.64}]}, "band_edges_eV": {"HSE06": {"amorphous HfO₂": {"valence": 0.0, "conduction": 5.55}, "amorphous SiO₂": {"valence": -0.47, "conduction": 7.0}}, "HISS": {"amorphous HfO₂": {"valence": 0.0, "conduction": 6.36}, "amorphous SiO₂": {"valence": -0.58, "conduction": 7.96}}, "TASK": {"amorphous HfO₂": {"valence": 0.0, "conduction": 5.32}, "amorphous SiO₂": {"valence": -0.48, "conduction": 8.01}}, "r²SCAN": {"amorphous HfO₂": {"valence": 0.0, "conduction": 4.44}, "amorphous SiO₂": {"valence": -0.39, "conduction": 5.97}}}, "lowest held charges as the Fermi level rises through the gap of amorphous HfO₂": {"HSE06": ["+2", "0", "−2"], "HISS": ["+2", "0", "−2"], "TASK": ["+2", "0", "−2"], "r²SCAN": ["+2", "0", "−2"]}, "charge_transition_levels": [{"charges": "+2/+1", "eV": {"HSE06": 1.54, "HISS": 2.05, "TASK": 0.52, "r²SCAN": 0.49}, "against amorphous HfO₂": {"in the gap": ["HSE06", "HISS", "TASK", "r²SCAN"]}, "in_HSE06": {"both_charges_can_be_the_lowest": false, "mass_weighted_distortion_angstrom_root_u": 18.1, "note": "The two charges differ in their bonds, so the distortion and any relaxation energy include that rebonding, which may have a barrier.", "from the edges of amorphous HfO₂, eV": {"over_valence": 1.54, "under_conduction": 4.02}, "from the edges of amorphous SiO₂, eV": {"over_valence": 2.01, "under_conduction": 5.47}}}, {"charges": "+2/0", "eV": {"HSE06": 1.05, "HISS": 1.48, "TASK": 0.24, "r²SCAN": 0.2}, "against amorphous HfO₂": {"in the gap": ["HSE06", "HISS", "TASK", "r²SCAN"]}, "in_HSE06": {"both_charges_can_be_the_lowest": true, "mass_weighted_distortion_angstrom_root_u": 23.2, "note": "The two charges differ in their bonds, so the distortion and any relaxation energy include that rebonding, which may have a barrier.", "from the edges of amorphous HfO₂, eV": {"over_valence": 1.05, "under_conduction": 4.51}, "from the edges of amorphous SiO₂, eV": {"over_valence": 1.52, "under_conduction": 5.96}}}, {"charges": "+1/0", "eV": {"HSE06": 0.56, "HISS": 0.92, "TASK": -0.05, "r²SCAN": -0.09}, "against amorphous HfO₂": {"in the gap": ["HSE06", "HISS"], "under the valence edge": ["TASK", "r²SCAN"]}, "in_HSE06": {"both_charges_can_be_the_lowest": false, "mass_weighted_distortion_angstrom_root_u": 12.2, "note": "The two charges differ in their bonds, so the distortion and any relaxation energy include that rebonding, which may have a barrier.", "from the edges of amorphous HfO₂, eV": {"over_valence": 0.56, "under_conduction": 4.99}, "from the edges of amorphous SiO₂, eV": {"over_valence": 1.03, "under_conduction": 6.44}, "at the fixed atoms of charge +1": {"vertical_level_eV": 2.72, "relaxation_energy_eV": 2.16}}}, {"charges": "0/−1", "eV": {"HSE06": 5.32, "HISS": 6.06, "TASK": 4.9, "r²SCAN": 4.45}, "against amorphous HfO₂": {"in the gap": ["HSE06", "HISS", "TASK"], "over the conduction edge": ["r²SCAN"]}, "in_HSE06": {"both_charges_can_be_the_lowest": false, "mass_weighted_distortion_angstrom_root_u": 5.0, "from the edges of amorphous HfO₂, eV": {"over_valence": 5.32, "under_conduction": 0.23}, "from the edges of amorphous SiO₂, eV": {"over_valence": 5.79, "under_conduction": 1.69}, "at the fixed atoms of charge −1": {"vertical_level_eV": 4.16, "relaxation_energy_eV": 1.16}}}, {"charges": "0/−2", "eV": {"HSE06": 4.96, "HISS": 5.69, "TASK": 4.86, "r²SCAN": 4.16}, "against amorphous HfO₂": {"in the gap": ["HSE06", "HISS", "TASK", "r²SCAN"]}, "in_HSE06": {"both_charges_can_be_the_lowest": true, "mass_weighted_distortion_angstrom_root_u": 11.7, "note": "The two charges differ in their bonds, so the distortion and any relaxation energy include that rebonding, which may have a barrier.", "from the edges of amorphous HfO₂, eV": {"over_valence": 4.96, "under_conduction": 0.59}, "from the edges of amorphous SiO₂, eV": {"over_valence": 5.43, "under_conduction": 2.04}}}, {"charges": "−1/−2", "eV": {"HSE06": 4.6, "HISS": 5.32, "TASK": 4.83, "r²SCAN": 3.88}, "against amorphous HfO₂": {"in the gap": ["HSE06", "HISS", "TASK", "r²SCAN"]}, "in_HSE06": {"both_charges_can_be_the_lowest": false, "mass_weighted_distortion_angstrom_root_u": 13.1, "note": "The two charges differ in their bonds, so the distortion and any relaxation energy include that rebonding, which may have a barrier.", "from the edges of amorphous HfO₂, eV": {"over_valence": 4.6, "under_conduction": 0.95}, "from the edges of amorphous SiO₂, eV": {"over_valence": 5.07, "under_conduction": 2.4}, "at the fixed atoms of charge −2": {"vertical_level_eV": 2.42, "relaxation_energy_eV": 2.18}}}], "U = E(q+1) + E(q−1) − 2E(q), in eV, by q": {"+1": {"HSE06": -0.98, "HISS": -1.14, "TASK": -0.57, "r²SCAN": -0.57}, "0": {"HSE06": 4.76, "HISS": 5.14, "TASK": 4.95, "r²SCAN": 4.54}, "−1": {"HSE06": -0.72, "HISS": -0.75, "TASK": -0.07, "r²SCAN": -0.57}}, "charge_states": [{"charge": "+2", "formation_energy_eV": {"HSE06": 0.87, "HISS": 0.15, "r²SCAN": 2.73}, "in_HSE06": {"net_spin_moment_mu_B": 0, "atoms": [{"atom": "Si226", "bonds_angstrom": {"O85": 1.578, "O170": 1.601, "O187": 1.614, "O102": 1.715}, "bond_angles_degrees": [95.3, 95.9, 106.2, 117.8, 119.2, 120.8], "iao_charge": 1.8}, {"atom": "Hf15", "bonds_angstrom": {"O55": 1.926, "O73": 1.987, "O103": 2.006, "O63": 2.097, "O115": 2.288, "O102": 2.342}, "iao_charge": 1.55, "iao_charge_in_the_clean_stack": 1.54}, {"atom": "O187", "bonds_angstrom": {"Si226": 1.614, "Hf32": 2.124, "Hf31": 2.172}, "bond_angles_degrees": [101.5, 116.6, 138.5], "iao_charge": -0.85, "iao_charge_in_the_clean_stack": -0.74}, {"atom": "Hf16", "bonds_angstrom": {"O208": 1.914, "O59": 1.984, "O112": 1.988, "O214": 2.065, "O225": 2.371}, "iao_charge": 1.6, "iao_charge_in_the_clean_stack": 1.61}, {"atom": "O102", "bonds_angstrom": {"O115": 1.437, "Si226": 1.715, "Hf15": 2.342}, "bond_angles_degrees": [69.9, 108.3, 112.8], "iao_charge": -0.44, "iao_charge_in_the_clean_stack": -0.79}, {"atom": "Hf18", "bonds_angstrom": {"O119": 1.954, "O73": 2.092, "O181": 2.1, "O86": 2.101, "O84": 2.165, "O171": 2.18}, "iao_charge": 1.58, "iao_charge_in_the_clean_stack": 1.58}, {"atom": "O55", "bonds_angstrom": {"Hf15": 1.926, "Hf22": 1.979}, "bond_angles_degrees": [136.9], "iao_charge": -0.74, "iao_charge_in_the_clean_stack": -0.8}, {"atom": "Hf27", "bonds_angstrom": {"O157": 1.941, "O81": 1.993, "O70": 2.011, "O178": 2.144, "O99": 2.216}, "iao_charge": 1.63, "iao_charge_in_the_clean_stack": 1.65}], "new_bonds_angstrom": {"Hf15–O115": 2.29, "Hf16–O225": 2.37, "Hf22–O216": 2.14, "Hf37–O186": 2.4, "O85–Si226": 1.58, "O102–O115": 1.44, "O102–Si226": 1.71, "O170–Si226": 1.6, "O187–Si226": 1.61}, "broken_bonds_angstrom": {"Hf15–O187": 2.99, "Hf16–O102": 3.8, "Hf18–O55": 2.98, "Hf27–O223": 3.35, "Hf28–O212": 2.95, "Hf31–O85": 3.59}, "largest_move_of_a_host_atom_angstrom": {"within 5 Å": 1.43, "beyond": 0.52}, "included_correction_for_periodic_images_eV": -0.04, "near_atoms_angstrom": {"Si226": [0.61, -0.1, -0.16], "O102": [-0.38, -1.19, 0.74], "O85": [0.02, 0.69, -1.39], "O187": [0.79, 0.97, 1.03], "O115": [-1.4, -0.42, 1.4], "O170": [1.78, -1.16, -0.44], "Si146": [-1.23, 1.78, -1.52], "O223": [-1.68, 2.18, 0.0], "Hf31": [-1.03, 1.84, 1.84], "O62": [-1.78, -1.76, -1.7], "Hf15": [0.05, -1.11, 3.04], "O63": [2.04, -0.71, 2.5], "O118": [-2.35, 0.87, -2.24], "O208": [-0.24, -3.56, -0.58], "Si138": [2.6, -1.9, -1.7], "Hf32": [2.2, 1.46, 2.54], "Si150": [-1.77, -3.14, -0.84], "O103": [-0.74, 0.65, 3.61], "O214": [2.59, -3.53, 0.9], "O55": [-0.83, -2.78, 3.42], "O59": [0.3, 4.62, -0.48], "Hf16": [1.01, -4.7, 0.31], "O73": [0.88, -1.43, 4.81], "Hf22": [-2.16, -3.94, 2.54], "O112": [-0.01, -5.0, 1.99], "O178": [-5.22, 2.19, 0.85], "Hf27": [-4.26, 4.1, 0.92], "O157": [-3.87, 4.49, -0.94], "O225": [2.92, 5.42, -0.79], "O81": [-2.92, 5.2, 1.9], "O99": [-4.72, 3.53, 3.01], "O181": [2.6, -3.24, 5.29], "Hf18": [0.62, -3.14, 6.0], "O171": [-0.75, -1.85, 7.09], "O70": [5.08, 5.19, 1.28], "O84": [0.97, -5.17, 5.33], "O119": [1.57, -2.82, 7.67], "O86": [-0.38, -4.54, 7.2]}}, "higher_forms_without_the_electronic_search": {"r²SCAN": [{"eV_higher": 0.26, "net_spin_moment_mu_B": 0, "new_bonds_angstrom": {"Hf16–O225": 2.35, "Hf22–O216": 2.26, "Hf37–O186": 2.61, "O85–Si226": 1.66, "O89–O115": 1.46, "O102–Si226": 1.61, "O170–Si226": 1.58, "O187–Si226": 1.65}, "broken_bonds_angstrom": {"Hf5–O170": 3.26, "Hf15–O187": 2.9, "Hf16–O102": 3.63, "Hf22–O102": 3.44, "Hf31–O89": 2.98}}, {"eV_higher": 0.93, "net_spin_moment_mu_B": 0, "new_bonds_angstrom": {"Hf16–O225": 2.38, "Hf22–O216": 2.25, "Hf28–O102": 2.32, "Hf37–O186": 2.57, "O85–Si226": 1.58, "O102–O115": 1.47, "O115–Si226": 1.75, "O170–Si226": 1.59, "O187–Si226": 1.62}, "broken_bonds_angstrom": {"Hf5–O170": 3.02, "Hf15–O187": 2.83, "Hf16–O102": 4.2, "Hf27–O223": 3.09, "Hf28–O212": 2.99, "Hf31–O85": 3.48}}]}}, {"charge": "+1", "formation_energy_eV": {"HSE06": 2.41, "HISS": 2.2, "r²SCAN": 3.21}, "in_HSE06": {"net_spin_moment_mu_B": 1, "atoms": [{"atom": "Si226", "bonds_angstrom": {"O170": 1.579, "O85": 1.631, "O115": 1.648, "O187": 1.649}, "bond_angles_degrees": [91.0, 99.0, 99.7, 110.8, 118.6, 130.7], "iao_charge": 1.76}, {"atom": "O102", "bonds_angstrom": {"Hf15": 2.007, "Hf22": 2.169, "Hf16": 2.807}, "bond_angles_degrees": [93.3, 116.6, 139.3], "iao_charge": -0.54, "iao_charge_in_the_clean_stack": -0.79}, {"atom": "O55", "bonds_angstrom": {"Hf22": 2.124, "Hf15": 2.195, "Hf18": 2.312}, "bond_angles_degrees": [99.9, 110.8, 143.5], "iao_charge": -0.69, "iao_charge_in_the_clean_stack": -0.8}, {"atom": "Hf5", "bonds_angstrom": {"O213": 2.052, "O218": 2.055, "O183": 2.102, "O212": 2.14, "O63": 2.179, "O54": 2.2, "O214": 2.492}, "iao_charge": 1.62, "iao_charge_in_the_clean_stack": 1.62}, {"atom": "O170", "bonds_angstrom": {"Si226": 1.579, "Si138": 1.661}, "bond_angles_degrees": [161.0], "iao_charge": -0.89, "iao_charge_in_the_clean_stack": -0.86}, {"atom": "Hf28", "bonds_angstrom": {"O75": 1.983, "O183": 2.058, "O92": 2.061, "O115": 2.13, "O89": 2.159, "O216": 2.179}, "iao_charge": 1.6, "iao_charge_in_the_clean_stack": 1.59}, {"atom": "O212", "bonds_angstrom": {"Hf4": 2.037, "Hf13": 2.082, "Hf5": 2.14}, "bond_angles_degrees": [98.8, 99.7, 124.1], "iao_charge": -0.76, "iao_charge_in_the_clean_stack": -0.78}], "new_bonds_angstrom": {"Hf16–O225": 2.43, "Hf22–O102": 2.17, "Hf22–O216": 2.28, "O85–Si226": 1.63, "O115–Si226": 1.65, "O170–Si226": 1.58, "O187–Si226": 1.65}, "broken_bonds_angstrom": {"Hf5–O170": 3.56, "Hf28–O212": 2.98}, "largest_move_of_a_host_atom_angstrom": {"within 5 Å": 0.93, "beyond": 0.54}, "hirshfeld_spins": {"O102": 0.59, "O55": 0.36}, "hyperfine_couplings_MHz": [{"atom": "O102", "isotope": "O-17", "isotropic": -41.4, "principal_values": [-243.8, 58.7, 60.9]}, {"atom": "O55", "isotope": "O-17", "isotropic": -49.7, "principal_values": [-173.9, 12.2, 12.7]}, {"atom": "O208", "isotope": "O-17", "isotropic": -2.6, "principal_values": [-8.9, 0.5, 0.6]}, {"atom": "O216", "isotope": "O-17", "isotropic": -0.4, "principal_values": [-3.6, 1.2, 1.3]}], "localised_orbitals": [{"eV": 2.33, "spin": "down", "filling": 0.0, "share_on_the_near_atoms": 0.59, "largest_shares": {"O102": 0.53, "O55": 0.32}}], "included_correction_for_periodic_images_eV": -0.04, "near_atoms_angstrom": {"Si226": [0.0, -0.04, 0.0], "O85": [-0.19, 1.44, -0.65], "O170": [0.95, -1.07, -0.73], "O187": [0.62, 0.4, 1.46], "O115": [-1.5, -0.24, 0.67], "Hf31": [-1.19, 1.7, 1.81], "Si146": [-1.56, 2.17, -1.25], "O62": [-1.82, -1.63, -1.72], "Si138": [2.2, -1.69, -1.63], "O102": [-0.28, -2.56, 1.94], "O118": [-2.39, 1.02, -2.0], "Hf15": [0.26, -1.09, 3.2], "O223": [-2.27, 2.67, 0.19], "O63": [2.3, -0.78, 2.67], "O208": [-0.38, -3.56, -0.63], "Hf32": [2.23, 1.41, 2.51], "O54": [3.56, 0.63, 0.77], "Si150": [-1.88, -3.05, -0.91], "Hf28": [-3.43, -0.99, 1.16], "O216": [-2.53, -2.89, 0.59], "O213": [3.46, -1.98, -0.66], "O89": [-3.23, 0.8, 2.35], "O75": [-3.99, -0.67, -0.72], "Hf5": [3.84, -1.49, 1.3], "O214": [2.63, -3.64, 1.01], "Hf16": [0.92, -4.57, 0.39], "O92": [-3.34, -2.29, 2.76], "Hf22": [-1.91, -3.84, 2.57], "O55": [-0.72, -2.87, 4.04], "O218": [4.02, -2.42, 3.12], "O183": [-5.35, -0.51, 1.73], "Hf4": [4.32, -4.37, 0.07], "O212": [5.36, -2.99, 1.14], "Hf18": [0.63, -3.23, 5.88], "Hf13": [-5.15, -3.2, 3.15]}}, "higher_forms_without_the_electronic_search": {"HSE06": [{"eV_higher": 0.1, "net_spin_moment_mu_B": 1, "new_bonds_angstrom": {"Hf13–O183": 2.83, "Hf15–O115": 2.7, "Hf16–O225": 2.59, "Hf22–O102": 2.3, "Hf22–O216": 2.38, "Hf37–O186": 2.45, "O85–Si226": 1.6, "O115–Si226": 1.69, "O170–Si226": 1.61, "O187–Si226": 1.63}, "broken_bonds_angstrom": {"Hf5–O170": 3.15, "Hf15–O187": 3.2, "Hf27–O223": 2.92, "Hf28–O212": 3.17, "Hf31–O85": 3.36}}], "r²SCAN": [{"eV_higher": 0.1, "net_spin_moment_mu_B": 1, "new_bonds_angstrom": {"Hf15–O115": 2.75, "Hf16–O225": 2.58, "Hf22–O216": 2.4, "Hf37–O186": 2.47, "O85–Si226": 1.6, "O115–Si226": 1.69, "O170–Si226": 1.61, "O187–Si226": 1.64}, "broken_bonds_angstrom": {"Hf5–O170": 3.2, "Hf15–O187": 3.18, "Hf28–O212": 3.15, "Hf31–O85": 3.31, "Hf37–O184": 3.15}}, {"eV_higher": 0.39, "net_spin_moment_mu_B": 1, "new_bonds_angstrom": {"Hf15–O115": 2.23, "Hf16–O225": 2.38, "Hf22–O216": 2.15, "Hf37–O186": 2.45, "O85–Si226": 1.6, "O102–Si226": 1.65, "O170–Si226": 1.62, "O187–Si226": 1.64}, "broken_bonds_angstrom": {"Hf15–O187": 2.89, "Hf16–O102": 3.39, "Hf22–O102": 3.66, "Hf27–O223": 3.26, "Hf28–O212": 3.02, "Hf31–O85": 3.49, "Hf37–O184": 3.15}}]}}, {"charge": "0", "formation_energy_eV": {"HSE06": 2.97, "HISS": 3.12, "r²SCAN": 3.12}, "in_HSE06": {"net_spin_moment_mu_B": 0, "atoms": [{"atom": "Si226", "bonds_angstrom": {"O170": 1.586, "O85": 1.633, "O187": 1.644, "O115": 1.649}, "bond_angles_degrees": [90.9, 99.2, 99.6, 109.5, 118.3, 132.1], "iao_charge": 1.76}, {"atom": "Hf5", "bonds_angstrom": {"O218": 2.052, "O183": 2.068, "O213": 2.077, "O212": 2.105, "O63": 2.186, "O54": 2.197, "O214": 2.631}, "iao_charge": 1.6, "iao_charge_in_the_clean_stack": 1.62}, {"atom": "O170", "bonds_angstrom": {"Si226": 1.586, "Si138": 1.657}, "bond_angles_degrees": [162.5], "iao_charge": -0.89, "iao_charge_in_the_clean_stack": -0.86}, {"atom": "Hf28", "bonds_angstrom": {"O75": 1.992, "O216": 1.999, "O183": 2.081, "O115": 2.119, "O92": 2.127, "O89": 2.276}, "iao_charge": 1.6, "iao_charge_in_the_clean_stack": 1.59}, {"atom": "O212", "bonds_angstrom": {"Hf13": 2.067, "Hf4": 2.071, "Hf5": 2.105}, "bond_angles_degrees": [98.7, 101.8, 126.0], "iao_charge": -0.76, "iao_charge_in_the_clean_stack": -0.78}], "new_bonds_angstrom": {"Hf22–O102": 2.21, "O85–Si226": 1.63, "O115–Si226": 1.65, "O170–Si226": 1.59, "O187–Si226": 1.64}, "broken_bonds_angstrom": {"Hf5–O170": 3.56, "Hf28–O212": 2.96}, "largest_move_of_a_host_atom_angstrom": {"within 5 Å": 0.9, "beyond": 0.28}, "included_correction_for_periodic_images_eV": -0.01, "near_atoms_angstrom": {"Si226": [0.0, 0.0, 0.0], "O170": [1.0, -1.01, -0.71], "O85": [-0.18, 1.49, -0.64], "O187": [0.6, 0.41, 1.48], "O115": [-1.51, -0.2, 0.64], "Hf31": [-1.22, 1.68, 1.84], "O62": [-1.85, -1.41, -1.91], "Si146": [-1.52, 2.31, -1.19], "Si138": [2.24, -1.63, -1.61], "O102": [-0.33, -2.61, 1.86], "O118": [-2.37, 1.26, -2.06], "Hf15": [0.18, -1.22, 3.17], "O208": [-0.45, -3.34, -0.82], "O223": [-2.25, 2.74, 0.26], "O63": [2.27, -0.79, 2.66], "Si150": [-1.94, -2.86, -1.13], "Hf32": [2.22, 1.39, 2.54], "O54": [3.57, 0.68, 0.74], "Hf28": [-3.43, -0.99, 1.06], "O216": [-2.73, -2.69, 0.26], "O75": [-3.96, -0.39, -0.76], "O213": [3.48, -2.0, -0.63], "O89": [-3.21, 0.84, 2.39], "Hf5": [3.88, -1.42, 1.32], "O214": [2.52, -3.65, 0.98], "O92": [-3.28, -2.38, 2.67], "O183": [-5.33, -0.46, 1.71], "O218": [4.06, -2.38, 3.13], "Hf4": [4.27, -4.26, -0.03], "O212": [5.34, -2.93, 1.15], "Hf13": [-5.11, -3.22, 3.12]}}, "higher_forms_without_the_electronic_search": {"r²SCAN": [{"eV_higher": 0.22, "net_spin_moment_mu_B": 0, "new_bonds_angstrom": {"Hf3–O210": 2.34, "Hf15–O92": 2.58, "Hf15–O115": 2.09, "Hf27–O169": 2.2, "Hf29–O211": 2.8, "Hf35–O55": 2.3, "Hf35–O184": 2.81, "Hf37–O186": 2.34, "O54–Si226": 1.67, "O85–Si226": 1.6, "O170–Si226": 1.66, "O187–Si226": 1.61}, "broken_bonds_angstrom": {"Hf2–O89": 2.88, "Hf5–O54": 3.2, "Hf15–O63": 3.74, "Hf15–O187": 3.59, "Hf27–O223": 3.86, "Hf31–O85": 3.79, "Hf32–O54": 2.98, "Hf35–O43": 3.11, "Hf37–O184": 3.48}}, {"eV_higher": 0.31, "net_spin_moment_mu_B": 0, "new_bonds_angstrom": {"Hf16–O225": 2.46, "Hf22–O216": 2.33, "O102–Si226": 1.65, "O115–Si226": 1.66, "O170–Si226": 1.59, "O187–Si226": 1.66}, "broken_bonds_angstrom": {"Hf4–O213": 2.97, "Hf5–O170": 3.7, "Hf28–O212": 2.92}}, {"eV_higher": 0.47, "net_spin_moment_mu_B": 0, "new_bonds_angstrom": {"Hf15–O115": 2.82, "Hf22–O216": 2.29, "O85–Si226": 1.9, "O102–Si226": 1.8, "O115–Si226": 1.72, "O170–Si226": 1.62, "O187–Si226": 1.68}, "broken_bonds_angstrom": {"Hf5–O170": 3.74, "Hf5–O214": 3.04, "Hf22–O102": 3.43, "Hf28–O212": 2.84}}, {"eV_higher": 1.27, "net_spin_moment_mu_B": 0, "new_bonds_angstrom": {"Hf15–O115": 2.27, "Hf16–O225": 2.45, "Hf22–O216": 2.16, "Hf37–O186": 2.49, "O85–Si226": 1.63, "O102–Si226": 1.64, "O170–Si226": 1.64, "O187–Si226": 1.66}, "broken_bonds_angstrom": {"Hf16–O102": 3.0, "Hf22–O102": 3.59, "Hf27–O223": 3.09, "Hf28–O212": 3.11, "Hf31–O85": 3.33, "Hf31–O89": 2.83, "Hf37–O184": 3.14}}]}}, {"charge": "−1", "formation_energy_eV": {"HSE06": 8.29, "HISS": 9.18, "r²SCAN": 7.57}, "in_HSE06": {"net_spin_moment_mu_B": 1, "atoms": [{"atom": "Si226", "bonds_angstrom": {"O170": 1.598, "O85": 1.616, "O187": 1.635, "O115": 1.652}, "bond_angles_degrees": [92.1, 103.0, 106.0, 107.9, 114.9, 128.9], "iao_charge": 1.76}, {"atom": "Hf2", "bonds_angstrom": {"O97": 2.091, "O103": 2.125, "O108": 2.15, "O120": 2.163, "O211": 2.203, "O105": 2.266, "O89": 2.396}, "iao_charge": 1.37, "iao_charge_in_the_clean_stack": 1.54}, {"atom": "Hf31", "bonds_angstrom": {"O105": 1.994, "O103": 2.126, "O89": 2.209, "O223": 2.249, "O203": 2.26, "O187": 2.265, "O115": 2.277}, "iao_charge": 1.39, "iao_charge_in_the_clean_stack": 1.58}, {"atom": "Hf5", "bonds_angstrom": {"O218": 2.048, "O183": 2.055, "O213": 2.073, "O212": 2.095, "O54": 2.182, "O63": 2.194, "O214": 2.763}, "iao_charge": 1.59, "iao_charge_in_the_clean_stack": 1.62}, {"atom": "O170", "bonds_angstrom": {"Si226": 1.598, "Si138": 1.645}, "bond_angles_degrees": [158.0], "iao_charge": -0.9, "iao_charge_in_the_clean_stack": -0.86}, {"atom": "Hf28", "bonds_angstrom": {"O216": 1.989, "O75": 1.995, "O183": 2.082, "O115": 2.11, "O92": 2.119, "O89": 2.32}, "iao_charge": 1.6, "iao_charge_in_the_clean_stack": 1.59}, {"atom": "O212", "bonds_angstrom": {"Hf13": 2.072, "Hf4": 2.079, "Hf5": 2.095}, "bond_angles_degrees": [100.1, 101.5, 124.3], "iao_charge": -0.76, "iao_charge_in_the_clean_stack": -0.78}, {"atom": "O85", "bonds_angstrom": {"Si226": 1.616, "Si146": 1.648}, "bond_angles_degrees": [129.4], "iao_charge": -0.91, "iao_charge_in_the_clean_stack": -0.89}], "new_bonds_angstrom": {"Hf22–O102": 2.18, "O85–Si226": 1.62, "O115–Si226": 1.65, "O170–Si226": 1.6, "O187–Si226": 1.64}, "broken_bonds_angstrom": {"Hf5–O170": 3.58, "Hf28–O212": 2.99, "Hf31–O85": 3.04}, "largest_move_of_a_host_atom_angstrom": {"within 5 Å": 0.88, "beyond": 0.29}, "hirshfeld_spins": {"Hf2": 0.33, "Hf31": 0.3}, "hyperfine_couplings_MHz": [{"atom": "Hf2", "isotope": "Hf-177", "isotropic": -33.0, "principal_values": [-46.7, -26.5, -25.8]}, {"atom": "Hf31", "isotope": "Hf-177", "isotropic": -27.4, "principal_values": [-38.6, -25.9, -17.8]}, {"atom": "Hf15", "isotope": "Hf-177", "isotropic": 25.2, "principal_values": [24.2, 25.2, 26.1]}, {"atom": "O103", "isotope": "O-17", "isotropic": -8.4, "principal_values": [-16.2, -5.0, -4.1]}], "localised_orbitals": [{"eV": 4.51, "spin": "up", "filling": 1.0, "share_on_the_near_atoms": 0.33, "largest_shares": {"Hf2": 0.27, "Hf31": 0.25, "O105": 0.08, "O103": 0.07}}], "included_correction_for_periodic_images_eV": 0.09, "near_atoms_angstrom": {"Si226": [0.03, 0.03, -0.02], "O170": [0.99, -1.06, -0.68], "O115": [-1.47, -0.17, 0.63], "O187": [0.67, 0.46, 1.42], "O85": [-0.13, 1.4, -0.87], "Hf31": [-1.18, 1.64, 1.97], "Si146": [-1.48, 2.27, -1.21], "O62": [-1.86, -1.41, -1.93], "Si138": [2.24, -1.65, -1.58], "O102": [-0.35, -2.64, 1.84], "O118": [-2.41, 1.27, -2.07], "Hf15": [0.24, -1.27, 3.17], "O223": [-2.17, 2.71, 0.26], "O208": [-0.45, -3.37, -0.86], "O63": [2.31, -0.79, 2.66], "Si150": [-1.94, -2.86, -1.14], "Hf32": [2.24, 1.38, 2.56], "Hf28": [-3.37, -0.99, 1.08], "O103": [-0.83, 0.32, 3.6], "O203": [0.73, 2.77, 2.42], "O54": [3.63, 0.68, 0.75], "O216": [-2.72, -2.67, 0.25], "O75": [-3.95, -0.4, -0.74], "O213": [3.49, -2.02, -0.6], "O89": [-3.19, 0.86, 2.47], "Hf5": [3.94, -1.4, 1.32], "O214": [2.5, -3.72, 0.97], "O105": [-1.97, 3.1, 3.09], "O92": [-3.26, -2.38, 2.67], "Hf2": [-2.3, 1.46, 4.62], "O183": [-5.28, -0.46, 1.72], "O218": [4.07, -2.41, 3.1], "Hf4": [4.27, -4.29, 0.0], "O108": [-3.18, -0.38, 5.29], "O212": [5.36, -2.93, 1.13], "O120": [-1.04, 1.06, 6.33], "Hf13": [-5.09, -3.23, 3.11], "O211": [-4.48, 1.72, 4.83], "O97": [-2.22, 3.32, 5.57]}}, "higher_forms_without_the_electronic_search": {"HSE06": [{"eV_higher": 0.17, "net_spin_moment_mu_B": 1, "new_bonds_angstrom": {"Hf22–O102": 2.19, "O85–Si226": 1.77, "O115–Si226": 1.81, "O170–Si226": 1.75, "O187–Si226": 1.73}, "broken_bonds_angstrom": {"Hf5–O170": 2.86, "Hf28–O212": 2.95}}], "r²SCAN": [{"eV_higher": 0.13, "net_spin_moment_mu_B": 1, "new_bonds_angstrom": {"O85–Si226": 1.78, "O115–Si226": 1.82, "O170–Si226": 1.76, "O187–Si226": 1.73}, "broken_bonds_angstrom": {"Hf5–O170": 2.84, "Hf28–O212": 2.9}}]}}, {"charge": "−2", "formation_energy_eV": {"HSE06": 12.89, "HISS": 14.5, "r²SCAN": 11.45}, "in_HSE06": {"net_spin_moment_mu_B": 0, "atoms": [{"atom": "Si226", "bonds_angstrom": {"O187": 1.811, "O85": 1.82, "O115": 1.83}, "bond_angles_degrees": [80.8, 82.9, 87.5], "iao_charge": 0.83}, {"atom": "Hf28", "bonds_angstrom": {"O216": 2.002, "O75": 2.004, "O115": 2.044, "O183": 2.087, "O92": 2.132, "O89": 2.414}, "iao_charge": 1.58, "iao_charge_in_the_clean_stack": 1.59}, {"atom": "O212", "bonds_angstrom": {"Hf13": 2.006, "Hf4": 2.061, "Hf5": 2.188}, "bond_angles_degrees": [92.4, 103.0, 132.6], "iao_charge": -0.76, "iao_charge_in_the_clean_stack": -0.78}], "new_bonds_angstrom": {"Hf16–O170": 2.42, "Hf22–O102": 2.18, "O85–Si226": 1.82, "O115–Si226": 1.83, "O187–Si226": 1.81}, "broken_bonds_angstrom": {"Hf28–O212": 2.93}, "largest_move_of_a_host_atom_angstrom": {"within 5 Å": 0.62, "beyond": 0.24}, "localised_orbitals": [{"eV": 3.14, "spin": "both", "filling": 1.0, "share_on_the_near_atoms": 0.94, "largest_shares": {"Si226": 0.55, "O170": 0.1}}], "included_correction_for_periodic_images_eV": 0.36, "near_atoms_angstrom": {"Si226": [-0.09, -0.02, -0.17], "O187": [0.56, 0.36, 1.48], "O115": [-1.65, -0.08, 0.78], "O85": [-0.3, 1.79, -0.25], "O170": [1.84, -1.73, -0.03], "Hf31": [-1.17, 1.69, 1.78], "Si146": [-1.57, 2.42, -1.08], "O102": [-0.34, -2.55, 1.86], "O62": [-1.99, -1.49, -2.09], "O118": [-2.25, 1.27, -2.01], "O208": [-0.36, -3.16, -0.86], "Hf15": [0.19, -1.12, 3.12], "Si138": [2.56, -1.93, -1.47], "Hf32": [2.2, 1.35, 2.44], "O63": [2.26, -0.82, 2.66], "Si150": [-1.89, -2.85, -1.17], "O223": [-2.43, 2.76, 0.31], "Hf28": [-3.46, -1.0, 1.04], "O216": [-2.73, -2.65, 0.18], "O75": [-3.95, -0.34, -0.78], "Hf5": [3.73, -1.65, 1.22], "O89": [-3.28, 0.85, 2.59], "O92": [-3.23, -2.38, 2.66], "O183": [-5.38, -0.52, 1.7], "Hf4": [4.48, -4.31, -0.11], "O212": [5.43, -3.02, 1.18], "Hf13": [-5.08, -3.17, 3.12]}}, "change of HSE06's formation energy in a cell of twice the area, eV": -0.05, "higher_forms_without_the_electronic_search": {"HSE06": [{"eV_higher": 0.18, "net_spin_moment_mu_B": 0, "new_bonds_angstrom": {"Hf13–O70": 2.23, "Hf13–O81": 2.29, "Hf22–O102": 2.16, "Hf27–O105": 2.07, "Hf37–O184": 2.25, "O85–Si226": 1.61, "O115–Si226": 1.64, "O170–Si226": 1.61, "O187–Si226": 1.63}, "broken_bonds_angstrom": {"Hf2–O105": 3.19, "Hf5–O170": 3.69, "Hf5–O214": 3.09, "Hf13–O184": 2.97, "Hf27–O70": 3.23, "Hf31–O85": 3.25}}], "r²SCAN": [{"eV_higher": 0.1, "net_spin_moment_mu_B": 0, "new_bonds_angstrom": {"Hf13–O70": 2.24, "Hf13–O81": 2.32, "Hf27–O105": 2.08, "O85–Si226": 1.61, "O115–Si226": 1.64, "O170–Si226": 1.62, "O187–Si226": 1.64}, "broken_bonds_angstrom": {"Hf2–O105": 3.18, "Hf5–O170": 3.67, "Hf5–O214": 3.05, "Hf13–O184": 2.91, "Hf27–O70": 3.23, "Hf31–O85": 3.26}}, {"eV_higher": 0.18, "net_spin_moment_mu_B": 0, "new_bonds_angstrom": {"Hf39–O105": 2.26, "O85–Si226": 1.98, "O170–Si226": 1.86, "O187–Si226": 1.75}, "broken_bonds_angstrom": {"Hf28–O89": 3.19}}]}}], "to_add_to_HSE06's_formation_energies_eV": {"with Hf from amorphous HfO₂ that is in equilibrium with the element O": -10.39, "with Si from amorphous SiO₂ that is in equilibrium with the element O": 8.58}, "agreement_of_the_functionals": {"formation_energies_of_one_sign": "5 of 5"}, "run_times": ["r²SCAN relaxation in our DFT code (225 atoms): 109 s on 16 vCPUs (AMD EPYC).", "search of the defect's forms with the learned potential PET-MAD, 2 runs (225 atoms): 344 to 459 s each on 16 vCPUs (Intel Xeon).", "r²SCAN single point with a search for lower states in our DFT code (225 atoms): 203 s on 16 vCPUs (AMD EPYC).", "r²SCAN rough single points on the proposed forms in our DFT code, 6 runs (225 atoms): 56 to 185 s each on 16 vCPUs (AMD EPYC 9755, Intel Xeon 6975P-C).", "r²SCAN relaxation in our DFT code, 30 runs (225 atoms): 13 to 48 s each on one H100.", "relaxations with a learned potential, and not DFT, 10 runs (225 atoms): 10 to 23 s each on one shared H100.", "r²SCAN single point with a search for lower states in our DFT code, 6 runs (225 atoms): 14 to 21 s each on one H100.", "HSE06 relaxation in our DFT code (225 atoms): 633 s on 16 vCPUs (AMD EPYC).", "HSE06 single point with a search for lower states in our DFT code (225 atoms): 48 s on one H200.", "HSE06 relaxation in our DFT code, 14 runs (225 to 450 atoms): 19 to 177 s each on one H100.", "HSE06 single point with a search for lower states in our DFT code, 8 runs (225 atoms): 46 to 53 s each on one H100.", "HISS single point with a search for lower states in our DFT code, 5 runs (225 atoms): 63 to 68 s each on one H100.", "HISS single point with a search for lower states in our DFT code (225 atoms): 75 s on one H200.", "TASK single point with a search for lower states in our DFT code, 5 runs (225 atoms): 14 to 22 s each on one H100.", "TASK single point with a search for lower states in our DFT code (225 atoms): 191 s on 16 vCPUs (AMD EPYC)."]}